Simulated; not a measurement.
{"formula": "MgBeSe2", "space_group": "I-42d", "property": "lattice thermal conductivity", "of": {"temperature_K": 300}, "method": {"name": "the phonons' Boltzmann equation with three-phonon, four-phonon and isotope scattering, and wave-like tunnelling between branches, on forces from r²SCAN", "program": "The DFT code, phono3py 4.13 and FourPhonon 1.3, with our own scripts for the force constants", "known_error": "In our test of r²SCAN near 300 K on 44 crystals that are bonded in three dimensions, it lay typically 13% above single crystals' measured values and 50% above polycrystals', and one in ten was off by a factor of 2."}, "notes": ["Mg and Be are ordered here on sites with like surroundings, over which a real sample may mix them at random. The conductivity is the ordered model's. Scattering by disorder is left out, so the disordered alloy's may be several times lower, above all where it mixes unlike masses.", "The conductivity is a mean over directions, for the perfect lattice as it is at 0 K, whether or not that survives to this temperature.", "The force constants were fitted to the forces in 140 randomly displaced supercells, with Born charges found by perturbation theory with r²SCAN.", "The strongest bonds set the cubic forces' share, which says little of a loosely held atom.", "The carriers' medians are weighted by the heat that each mode carries, and that of the free path needn't be the product of the other two. These medians follow whichever modes still carry the heat, so more scattering can raise them.", "Branches are counted from the lowest at each wavevector.", "The phonons' mesh has 1,210 wavevectors, and a listed mode's share of the heat is that of all its equivalent wavevectors together. The modes nearest Γ also stand for the longer waves that the mesh misses, so their shares, and those of the lowest frequencies, depend on the mesh.", "Tunnelling between branches is in the conductivity, and is left out of the shares of the heat and of the medians.", "The grains' walls are taken to scatter every phonon. The values by axis within one grain have the bulk crystal's tunnelling.", "Wavevectors q are in the reciprocal axes of the conventional cell.", "The remaining notes are on the crystal's structure and ground state.", "The gap in r²SCAN is typically 20 to 30% too narrow, by our tests."], "values": {"conductivity_W_per_m_K": 19, "conductivity_by_axis_W_per_m_K": {"a": 20, "b": 20, "c": 17}, "isotopically_pure_conductivity_W_per_m_K": 21, "conductivity_in_100_nm_grains_W_per_m_K": 8.8, "conductivity_by_axis_within_one_100_nm_grain_W_per_m_K": {"a": 9.2, "b": 9.2, "c": 8.1}, "frequency_below_which_heat_is_carried_in_100_nm_grains_cm-1": {"50%": 82, "90%": 149}, "percent_of_heat_by_the_lowest_three_branches_in_100_nm_grains": 55, "lattice_thermal_diffusivity_mm2_per_s": 11, "isochoric_heat_capacity_MJ_per_m3_K": 1.68, "heat_carriers": {"median_free_path_nm": 120, "median_speed_km_per_s": 2.7, "median_lifetime_ps": 41, "percent_of_heat_capacity_that_carries_half_the_heat": 1.7}, "frequency_below_which_heat_is_carried_cm-1": {"50%": 59, "90%": 133}, "percent_of_heat_by_frequency_cm-1": {"0 to 20": 8, "20 to 40": 22, "40 to 60": 20, "60 to 80": 19, "80 to 100": 7, "100 to 120": 7, "120 to 140": 8, "140 to 160": 4, "over 160": 3}, "percent_of_heat_by_branch": {"1": 28, "2": 23, "3": 22, "4": 2, "5": 5, "6": 4, "7 to 24": 15}, "modes_that_carry_the_most_heat": [{"branch": 1, "at": "q = (1/11, 0, 0)", "equivalent_wavevectors": 4, "frequency_cm-1": 15, "speed_km_per_s": 2.8, "lifetime_ps": 690, "percent_of_heat": 3.9}, {"branch": 3, "at": "q = (1/11, 0, 0)", "equivalent_wavevectors": 4, "frequency_cm-1": 27, "speed_km_per_s": 5.0, "lifetime_ps": 200, "percent_of_heat": 3.7}, {"branch": 3, "at": "q = (1/11, 0, 1/5)", "equivalent_wavevectors": 8, "frequency_cm-1": 44, "speed_km_per_s": 5.2, "lifetime_ps": 76, "percent_of_heat": 2.8}, {"branch": 2, "at": "q = (1/11, 0, 0)", "equivalent_wavevectors": 4, "frequency_cm-1": 18, "speed_km_per_s": 3.2, "lifetime_ps": 320, "percent_of_heat": 2.4}, {"branch": 3, "at": "q = (1/11, 1/11, 0)", "equivalent_wavevectors": 4, "frequency_cm-1": 39, "speed_km_per_s": 5.0, "lifetime_ps": 100, "percent_of_heat": 1.7}, {"branch": 1, "at": "q = (2/11, 1/11, 1/5)", "equivalent_wavevectors": 16, "frequency_cm-1": 35, "speed_km_per_s": 3.1, "lifetime_ps": 86, "percent_of_heat": 1.7}, {"branch": 3, "at": "q = (0, 0, 1/5)", "equivalent_wavevectors": 2, "frequency_cm-1": 28, "speed_km_per_s": 4.5, "lifetime_ps": 170, "percent_of_heat": 1.5}, {"branch": 3, "at": "q = (2/11, 1/11, 1/5)", "equivalent_wavevectors": 16, "frequency_cm-1": 72, "speed_km_per_s": 4.7, "lifetime_ps": 33, "percent_of_heat": 1.5}], "heat_capacity_weighted_anharmonic_linewidth_percent_of_frequency": 0.62, "cubic_forces_at_classical_thermal_displacements_percent_of_harmonic": 19, "four_phonon_percent_of_heat_carrying_phonons_scattering": 7, "tunnelling_percent_of_conductivity": 1}, "structure": {"cell": {"a": 5.644, "c": 10.715}, "sites": [["Mg", "4a", 0, 0, 0], ["Be", "4b", 0, 0, 0.5], ["Se", "8d", 0.2962, 0.25, 0.125]], "relaxed_in": "r²SCAN", "starting_structure": "a calculated one from the Alexandria database"}, "ground_state": {"method": "r²SCAN", "program": "dft", "energy_above_hull_meV_per_atom": 44, "magnetic_order": "none"}, "notes_on_the_results": {"notes": ["The conductivity would be 8% higher without four-phonon scattering, and 1% lower in the relaxation-time approximation.", "Our own correction for the longest sound waves, which phono3py's mesh samples poorly, gives 10% of the conductivity.", "By the fitted force constants, the lowest optical mode at Γ is 100 cm⁻¹, with 81% of its kinetic energy on Se and 17% on Mg; and the lowest mode of the waves that double the cell, at q = (1/2, 1/2, 0), is 71 cm⁻¹, with 79% of its kinetic energy on Se and 19% on Mg.", "A separate calculation of its harmonic spectrum, by frozen waves, found no imaginary mode at its own wavevectors."]}, "run_times": {"this_property": ["Drawing of randomly displaced supercells: 2 s on 4 vCPUs (AMD EPYC).", "r²SCAN single point, 54 runs: from 7 s (40 atoms, 9 k-points) to 16 s (40 atoms, 12 k-points) on 16 vCPUs, summing to 10 min.", "r²SCAN single point, 90 runs: from 15 s (24 atoms, 12 k-points) to 36 s (32 atoms, 12 k-points) on 4 vCPUs (AMD EPYC), summing to 36 min.", "r²SCAN DFPT permittivity and Born charges with their ground state (8 atoms, 75 k-points, further k-points of its own for the field's response): 27 s on 4 vCPUs (AMD EPYC).", "phono3py and FourPhonon, phonon Boltzmann transport with three-phonon scattering and randomly sampled four-phonon processes, after a fit of force constants to given forces (8 atoms, 1,210 three-phonon q-points): 2.7 min on 16 vCPUs (AMD EPYC).", "Together these used 5.9 vCPU-hours."]}}